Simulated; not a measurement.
{"formula": "NaAl11O17", "space_group": "P6_3/mmc", "property": "relaxed structure and ground state", "method": {"name": "rVV10", "program": "VASP 6.6.1", "in_general": "The crystal is relaxed with density functional theory in VASP, a plane-wave PAW code, using rVV10, a nonlocal van der Waals functional, with spin. DFT starts from a learned potential's guess (PET-MAD or PET-OMat) where that lies near the starting structure, and from the starting structure too where the guess goes far. A few collinear magnetic orders are tried wherever a moment survives, and the relaxation keeps the starting symmetry unless such an order lowers it. All this is at 0 K, for perfectly ordered crystals, without zero-point energy, spin–orbit coupling or a Hubbard U. VASP gives the energies, forces and stresses, and our own optimiser moves the atoms and the cell, with the stress corrected for the finite cutoff.", "caveats": ["Real β-alumina has extra Na and O, disordered in its conducting planes. This is the ideal NaAl₁₁O₁₇."]}, "values": {"volume_Å3_per_atom": 10.94, "density_g_per_cm3": 3.1, "formation_energy_eV_per_atom": -3.125, "band_gap_eV": 4.23, "least_direct_gap_eV": 4.23, "magnetic_order": "none"}, "structure": {"cell": {"a": 5.667, "c": 22.811}, "sites": [["Na", "2c", "1/3", "2/3", 0.25], ["Al", "2a", 0, 0, 0], ["Al", "4f", "1/3", "2/3", 0.5245], ["Al", "4f", "1/3", "2/3", 0.6756], ["Al", "12k", 0.1676, 0.3352, 0.1073], ["O", "2d", "1/3", "2/3", 0.75], ["O", "4e", 0, 0, 0.1417], ["O", "4f", "1/3", "2/3", 0.0558], ["O", "12k", 0.1574, 0.3148, 0.5499], ["O", "12k", 0.4966, 0.9932, 0.1465]], "relaxed_in": "rVV10", "starting_structure": "a calculated one from the Materials Project", "before_relaxation": {"space_group": "P6_3/mmc", "cell": {"a": 5.591, "c": 22.546}, "sites": [["Na", "2c", "1/3", "2/3", 0.25], ["Al", "2a", 0, 0, 0], ["Al", "4f", "1/3", "2/3", 0.525], ["Al", "4f", "1/3", "2/3", 0.6754], ["Al", "12k", 0.1675, 0.335, 0.1068], ["O", "2d", "1/3", "2/3", 0.75], ["O", "4e", 0, 0, 0.1415], ["O", "4f", "1/3", "2/3", 0.0554], ["O", "12k", 0.1571, 0.3142, 0.5499], ["O", "12k", 0.4968, 0.9936, 0.1459]]}}, "notes_on_the_results": {"notes": ["Relaxed NaAl₁₁O₁₇: space group P6_3/mmc, 58 atoms in the primitive cell, 10.94 Å³ per atom, 3.10 g/cm³", "Neighbours: Na has 9 O (6 at 2.85 and 3 at 3.27 Å). Al1 and Al4 have 6 O at 1.82 to 2.07 Å [AlO₆ octahedron, uneven bonds, angles 81 to 101°]. Al2 has 4 O (3 at 1.82 and 1 at 1.83 Å) [AlO₄ tetrahedron]. Al3 has 4 O (1 at 1.70 and 3 at 1.80 Å) [AlO₄ tetrahedron]. O1 has 2 Al at 1.70 Å (180° apart) and 3 Na at 3.27 Å. O2 has 3 Al at 1.82 Å. O3 and O4 have 4 Al at 1.82 to 2.07 Å. O5 has 3 Al (1 at 1.80 and 2 at 1.85 Å) and 1 Na at 2.85 Å. The shortest Al–Al distance is 2.82 Å and Na–Al 3.64 Å.", "Formation energy: −3.125 eV per atom, from bcc Na (space group Im-3m), fcc Al (space group Fm-3m) and O₂ molecules.", "Magnetism: no moments survive from a start with parallel spins.", "Band gap (rVV10): 4.23 eV, direct, at Γ."]}, "run_times": {"this_calculation": ["The learned potential PET-MAD, first guess at the structure, which DFT may not use (58 atoms): 25 s on 4 vCPUs (AMD EPYC).", "VASP, rVV10 single point (58 atoms, 16 k-points, spin-polarised, light settings): 2.7 min on 32 vCPUs (AMD EPYC).", "The learned potential PET-OMat, finite-difference Hessian to precondition DFT's relaxation, 2 runs (58 atoms): 13 to 18 s each on 4 vCPUs (AMD EPYC).", "VASP, rVV10 relaxation, 2 runs (58 atoms): 6.5 min (16 k-points, 4 steps) and 15 min (54 k-points, 3 steps) on 32 vCPUs.", "VASP, rVV10 single point with band energies (58 atoms, 16 k-points, bands at 36 k-points): 8.4 min on 32 vCPUs (AMD EPYC).", "Together these used 18 vCPU-hours."]}}